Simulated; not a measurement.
{"material": "Be(0001) on ZrO₂(110) (polar orthorhombic hafnia structure)", "family": "metal films on ceramics with which they would react", "design": {"metal": "Be(0001)", "substrate": "o-ZrO2(110)"}, "interface": "Be(0001) on ZrO₂(110) (polar orthorhombic hafnia structure)", "metal_structure": "hcp", "model": "A clean film on a clean face, at 0 K. It is strained to a common cell with at least six of its atoms to a layer, and never to a smaller one or a multiple of that, even where the two lattices match, so it usually meets the face at many different sites. The work of adhesion is the work to part them, or twice the metal's surface energy if that is less. The contact angle follows from it by the Young–Dupré equation.", "method": "r²SCAN+rVV10 with PAW at 450 eV, in the DFT code. The learned potential PET-MAD searched for the face's reconstruction and the film's placing, and DFT relaxed the lowest that it found, with the ceramic's lower half held and the film's outer layers rigid. There is no dipole correction. Each material's crystal and surface energy, and an insulator's band edges, were calculated once beforehand, and aren't among this design's timed runs.", "check_against_measurements": {"summary": "This method failed its check. On 45 pairs that would react, changes in the work of adhesion were 1.3 J/m² from those of liquid drops, mostly read at second hand, where 0.45 was allowed and predicting none gives 0.94. Under half of the large changes had the right sign. The drops' works were divided by 0.78, for temperature. A real drop lies on the products of its reaction, while this film lies on the unreacted crystal. The angle was not scored, and the height and any barrier are unchecked.", "properties": {}}, "work_of_adhesion_J_per_m2": 1.52, "work_to_part_J_per_m2": 1.52, "work_to_part_before_sides_relax_J_per_m2": 2.92, "work_to_part_by_PET_MAD_J_per_m2": 1.19, "given_back_as_sides_relax_J_per_m2": {"film": 0.71, "ceramic": 0.68}, "contact_angle_degrees": 104, "metal_surface_energy_J_per_m2": 1.99, "ceramic_surface_energy_mean_of_both_faces_J_per_m2": 1.87, "first_layer_above_highest_ceramic_atom_angstrom": 1.5, "first_layer_to_nearest_ceramic_atom": {"Be–O": {"least_angstrom": 1.56, "mean_angstrom": 2.5, "film_atoms": 24, "film_atoms_near_the_least": 9, "near_means_within_angstrom": 0.35}, "Be–Zr": {"least_angstrom": 2.54, "mean_angstrom": 2.96, "film_atoms": 24, "film_atoms_near_the_least": 9, "near_means_within_angstrom": 0.35}}, "in_the_top_angstrom_of_a_cell_of_the_bare_face": "4 O and 2 Zr", "area_angstrom2": 111.5, "film_principal_strains": [0.067, -0.016], "angle_as_laid_between_film_shortest_in_plane_bond_and_face_shortest_repeat_degrees": 7.4, "k_mesh": [3, 2, 1], "electron_barrier_with_HSE06_edges_eV": 1.78, "ceramic_HSE06_gap_on_its_mesh_eV": 5.52, "barrier_range_over_the_middle_atoms_eV": 0.66, "barrier_definition": "The bulk's HSE06 conduction edge, lined up on the electrostatic potential at the slab's middle atoms, less the slab's r²SCAN+rVV10 Fermi level. The range is the span of those atoms' line-ups. That span is between single sites of a thin, relaxed slab, and isn't the mean's error. In 173 test designs the innermost atoms alone moved the mean by at most about 0.25 eV.", "bulk_HSE06_and_r2SCAN_edges_seconds_on_16_CPUs": 137, "crystals": ["ZrO₂ is indexed in Pca21, with a = 5.271 Å, b = 5.061 Å, c = 5.084 Å, as DFT relaxed it. It started from the Materials Project's entry mp-556605, which PET-MAD relaxed first."], "structure_relaxed_by_PET_MAD": {"cell_angstrom": [[-7.308, 5.084, 0.0], [-7.308, -10.169, 0.0], [0.0, 0.0, 27.928]], "elements": ["O", "O", "O", "O", "O", "O", "O", "O", "O", "Zr", "Zr", "Zr", "Zr", "Zr", "Zr", "O", "O", "O", "O", "O", "O", "Zr", "Zr", "Zr", "Zr", "Zr", "Zr", "O", "O", "O", "O", "O", "O", "O", "O", "O", "O", "O", "O", "O", "O", "O", "O", "O", "O", "Zr", "Zr", "Zr", "Zr", "Zr", "Zr", "O", "O", "O", "O", "O", "O", "Zr", "Zr", "Zr", "Zr", "Zr", "Zr", "O", "O", "O", "O", "O", "O", "O", "O", "O", "O", "O", "O", "O", "O", "O", "O", "O", "O", "Zr", "Zr", "Zr", "Zr", "Zr", "Zr", "O", "O", "O", "O", "O", "O", "Zr", "Zr", "Zr", "Zr", "Zr", "Zr", "O", "O", "O", "O", "O", "O", "O", "O", "O", "Be", "Be", "Be", "Be", "Be", "Be", "Be", "Be", "Be", "Be", "Be", "Be", "Be", "Be", "Be", "Be", "Be", "Be", "Be", "Be", "Be", "Be", "Be", "Be", "Be", "Be", "Be", "Be", "Be", "Be", "Be", "Be", "Be", "Be", "Be", "Be", "Be", "Be", "Be", "Be", "Be", "Be", "Be", "Be", "Be", "Be", "Be", "Be", "Be", "Be", "Be", "Be", "Be", "Be", "Be", "Be", "Be", "Be", "Be", "Be", "Be", "Be", "Be", "Be", "Be", "Be", "Be", "Be", "Be", "Be", "Be", "Be", "Be", "Be", "Be", "Be", "Be", "Be", "Be", "Be", "Be", "Be", "Be", "Be", "Be", "Be", "Be", "Be", "Be", "Be", "Be", "Be", "Be", "Be", "Be", "Be"], "positions_angstrom": [[-9.794, -3.877, 5.5], [-2.486, 1.207, 5.5], [-9.794, 1.207, 5.5], [-6.895, -6.737, 5.522], [-6.895, 3.432, 5.522], [-6.895, -1.652, 5.522], [-9.684, -1.245, 5.686], [-9.684, -6.33, 5.686], [-2.376, -1.245, 5.686], [-11.385, -5.068, 5.941], [-4.077, 0.016, 5.941], [-4.077, -5.068, 5.941], [-8.015, -5.159, 5.969], [-0.707, -0.075, 5.969], [-8.014, -0.075, 5.969], [-13.302, -4.239, 6.035], [-5.995, 0.846, 6.035], [-5.995, -4.239, 6.035], [-11.787, -1.805, 6.818], [-11.787, -6.889, 6.818], [-4.48, -1.805, 6.818], [-9.81, -2.55, 7.251], [-9.81, -7.635, 7.251], [-2.503, -2.55, 7.251], [-6.332, -7.603, 7.267], [-6.332, 2.565, 7.267], [-6.332, -2.519, 7.267], [-8.114, -3.813, 7.598], [-8.114, -8.898, 7.598], [-8.114, 1.271, 7.598], [-10.989, -4.342, 7.717], [-3.681, 0.742, 7.717], [-3.681, -4.342, 7.717], [-8.056, -1.252, 7.718], [-8.056, -6.336, 7.718], [-8.056, 3.832, 7.718], [-13.272, -3.821, 9.092], [-5.965, 1.264, 9.092], [-5.965, -3.821, 9.092], [-10.411, -1.83, 9.13], [-10.411, -6.914, 9.13], [-3.103, -1.83, 9.13], [-5.863, -6.356, 9.201], [-5.863, 3.813, 9.201], [-5.863, -1.271, 9.201], [-7.686, -5.062, 9.422], [-0.378, 0.022, 9.422], [-7.686, 0.022, 9.422], [-11.505, -5.102, 9.591], [-4.197, -0.018, 9.591], [-4.197, -5.102, 9.591], [-9.514, -4.374, 10.001], [-2.206, 0.711, 10.001], [-9.514, 0.711, 10.001], [-8.011, -1.808, 10.503], [-7.995, -6.915, 10.477], [-7.988, 3.243, 10.464], [-6.04, -7.634, 10.903], [-6.039, 2.556, 10.9], [-6.028, -2.55, 10.88], [-9.813, -2.559, 11.056], [-9.809, -7.623, 11.033], [-2.508, -2.539, 11.023], [-11.667, -3.837, 11.284], [-4.348, 1.278, 11.266], [-4.39, -3.841, 11.264], [-7.103, -9.451, 11.367], [-7.092, 0.741, 11.337], [-7.177, -4.338, 11.36], [-11.538, -1.313, 11.363], [-11.547, -6.355, 11.373], [-4.241, -1.281, 11.348], [-9.575, -3.828, 12.942], [-2.149, 1.293, 12.772], [-9.542, 1.239, 12.701], [-6.605, -6.889, 12.787], [-6.558, 3.35, 12.808], [-6.567, -1.86, 12.765], [-9.343, -1.296, 12.902], [-9.391, -6.337, 12.861], [-2.01, -1.267, 12.807], [-11.239, -5.125, 13.041], [-3.845, -0.006, 13.028], [-3.876, -5.13, 13.041], [-7.714, -5.093, 13.193], [-0.377, 0.017, 13.227], [-7.656, -0.063, 13.109], [-12.974, -4.35, 13.769], [-5.633, 0.696, 13.684], [-5.711, -4.457, 13.684], [-11.453, -1.884, 14.197], [-11.519, -6.896, 14.17], [-4.16, -1.849, 14.054], [-9.472, -2.507, 14.699], [-9.58, -7.643, 14.578], [-2.226, -2.598, 14.49], [-6.044, -7.597, 14.67], [-6.096, 2.466, 14.636], [-5.945, -2.624, 14.6], [-7.819, -3.834, 14.93], [-7.848, -8.862, 14.939], [-7.829, 1.322, 14.559], [-10.482, -4.354, 15.484], [-3.153, 0.604, 14.946], [-3.287, -4.397, 14.924], [-7.628, -1.333, 15.026], [-7.828, -6.378, 15.003], [-7.887, 3.806, 15.061], [-16.729, -12.624, 17.318], [-18.724, -13.903, 16.713], [-14.28, -9.42, 17.136], [-16.442, -10.5, 17.188], [-18.578, -11.642, 17.028], [-20.556, -12.714, 17.222], [-11.892, -6.404, 17.019], [-13.875, -7.229, 17.282], [-16.179, -8.254, 17.221], [-18.292, -9.318, 16.421], [-20.33, -10.353, 17.064], [-22.411, -11.472, 16.648], [-13.403, -4.886, 17.142], [-15.69, -6.148, 16.601], [-17.991, -7.064, 17.067], [-20.089, -7.997, 17.156], [-22.178, -9.003, 16.6], [-17.209, -15.424, 16.688], [-15.284, -3.658, 16.626], [-17.795, -4.717, 16.477], [-19.813, -5.75, 17.087], [-14.665, -11.684, 16.667], [-17.313, -2.373, 17.168], [-12.226, -8.547, 17.162], [-15.882, -11.754, 18.943], [-18.125, -12.916, 18.848], [-13.456, -8.463, 18.949], [-15.621, -9.476, 18.889], [-17.772, -10.621, 18.851], [-19.887, -11.582, 18.889], [-18.416, -15.255, 18.73], [-13.153, -6.124, 18.921], [-15.3, -7.191, 18.871], [-17.481, -8.256, 18.894], [-19.616, -9.289, 18.868], [-21.752, -10.348, 18.704], [-20.197, -13.946, 18.934], [-14.987, -4.881, 18.671], [-17.122, -5.956, 18.792], [-19.269, -6.97, 18.872], [-21.47, -8.018, 18.827], [-16.285, -14.182, 18.745], [-22.056, -12.696, 18.765], [-16.816, -3.632, 18.819], [-18.944, -4.682, 18.825], [-13.806, -10.799, 18.828], [-23.852, -11.398, 18.82], [-11.352, -7.443, 18.874], [-16.731, -12.928, 20.643], [-18.863, -13.987, 20.643], [-14.296, -9.538, 20.643], [-16.427, -10.598, 20.643], [-18.558, -11.657, 20.643], [-20.69, -12.716, 20.643], [-11.86, -6.149, 20.643], [-13.991, -7.208, 20.643], [-16.122, -8.267, 20.643], [-18.254, -9.326, 20.643], [-20.385, -10.386, 20.643], [-22.517, -11.445, 20.643], [-13.686, -4.878, 20.643], [-15.818, -5.937, 20.643], [-17.949, -6.996, 20.643], [-20.081, -8.055, 20.643], [-22.212, -9.114, 20.643], [-17.036, -15.258, 20.643], [-15.514, -3.606, 20.643], [-17.645, -4.666, 20.643], [-19.776, -5.725, 20.643], [-14.6, -11.869, 20.643], [-17.34, -2.336, 20.643], [-12.164, -8.479, 20.643], [-15.919, -11.798, 22.428], [-18.051, -12.857, 22.428], [-13.484, -8.408, 22.428], [-15.615, -9.468, 22.428], [-17.746, -10.527, 22.428], [-19.878, -11.586, 22.428], [-18.355, -15.188, 22.428], [-13.179, -6.078, 22.428], [-15.31, -7.137, 22.428], [-17.442, -8.196, 22.428], [-19.573, -9.256, 22.428], [-21.705, -10.315, 22.428], [-20.182, -13.916, 22.428], [-15.006, -4.807, 22.428], [-17.137, -5.866, 22.428], [-19.269, -6.926, 22.428], [-21.4, -7.985, 22.428], [-16.224, -14.128, 22.428], [-22.009, -12.645, 22.428], [-16.833, -3.536, 22.428], [-18.964, -4.595, 22.428], [-13.788, -10.739, 22.428], [-23.836, -11.374, 22.428], [-11.352, -7.349, 22.428]]}, "structure_relaxed_by_DFT": {"cell_angstrom": [[-7.308, 5.084, 0.0], [-7.308, -10.169, 0.0], [0.0, 0.0, 27.928]], "elements": ["O", "O", "O", "O", "O", "O", "O", "O", "O", "Zr", "Zr", "Zr", "Zr", "Zr", "Zr", "O", "O", "O", "O", "O", "O", "Zr", "Zr", "Zr", "Zr", "Zr", "Zr", "O", "O", "O", "O", "O", "O", "O", "O", "O", "O", "O", "O", "O", "O", "O", "O", "O", "O", "Zr", "Zr", "Zr", "Zr", "Zr", "Zr", "O", "O", "O", "O", "O", "O", "Zr", "Zr", "Zr", "Zr", "Zr", "Zr", "O", "O", "O", "O", "O", "O", "O", "O", "O", "O", "O", "O", "O", "O", "O", "O", "O", "O", "Zr", "Zr", "Zr", "Zr", "Zr", "Zr", "O", "O", "O", "O", "O", "O", "Zr", "Zr", "Zr", "Zr", "Zr", "Zr", "O", "O", "O", "O", "O", "O", "O", "O", "O", "Be", "Be", "Be", "Be", "Be", "Be", "Be", "Be", "Be", "Be", "Be", "Be", "Be", "Be", "Be", "Be", "Be", "Be", "Be", "Be", "Be", "Be", "Be", "Be", "Be", "Be", "Be", "Be", "Be", "Be", "Be", "Be", "Be", "Be", "Be", "Be", "Be", "Be", "Be", "Be", "Be", "Be", "Be", "Be", "Be", "Be", "Be", "Be", "Be", "Be", "Be", "Be", "Be", "Be", "Be", "Be", "Be", "Be", "Be", "Be", "Be", "Be", "Be", "Be", "Be", "Be", "Be", "Be", "Be", "Be", "Be", "Be", "Be", "Be", "Be", "Be", "Be", "Be", "Be", "Be", "Be", "Be", "Be", "Be", "Be", "Be", "Be", "Be", "Be", "Be", "Be", "Be", "Be", "Be", "Be", "Be"], "positions_angstrom": [[-9.794, -3.877, 5.5], [-2.486, 1.207, 5.5], [-9.794, 1.207, 5.5], [-6.895, -6.737, 5.522], [-6.895, 3.432, 5.522], [-6.895, -1.652, 5.522], [-9.684, -1.245, 5.686], [-9.684, -6.33, 5.686], [-2.376, -1.245, 5.686], [-11.385, -5.068, 5.941], [-4.077, 0.016, 5.941], [-4.077, -5.068, 5.941], [-8.015, -5.159, 5.969], [-0.707, -0.075, 5.969], [-8.014, -0.075, 5.969], [-13.302, -4.239, 6.035], [-5.995, 0.846, 6.035], [-5.995, -4.239, 6.035], [-11.787, -1.805, 6.818], [-11.787, -6.889, 6.818], [-4.48, -1.805, 6.818], [-9.81, -2.55, 7.251], [-9.81, -7.635, 7.251], [-2.503, -2.55, 7.251], [-6.332, -7.603, 7.267], [-6.332, 2.565, 7.267], [-6.332, -2.519, 7.267], [-8.114, -3.813, 7.598], [-8.114, -8.898, 7.598], [-8.114, 1.271, 7.598], [-10.989, -4.342, 7.717], [-3.681, 0.742, 7.717], [-3.681, -4.342, 7.717], [-8.056, -1.252, 7.718], [-8.056, -6.336, 7.718], [-8.056, 3.832, 7.718], [-13.272, -3.821, 9.092], [-5.965, 1.264, 9.092], [-5.965, -3.821, 9.092], [-10.411, -1.83, 9.13], [-10.411, -6.914, 9.13], [-3.103, -1.83, 9.13], [-5.863, -6.356, 9.201], [-5.863, 3.813, 9.201], [-5.863, -1.271, 9.201], [-7.686, -5.062, 9.422], [-0.378, 0.022, 9.422], [-7.686, 0.022, 9.422], [-11.505, -5.102, 9.591], [-4.197, -0.018, 9.591], [-4.197, -5.102, 9.591], [-9.514, -4.374, 10.001], [-2.206, 0.711, 10.001], [-9.514, 0.711, 10.001], [-8.015, -1.809, 10.488], [-7.998, -6.922, 10.453], [-7.988, 3.226, 10.435], [-6.043, -7.636, 10.91], [-6.046, 2.558, 10.915], [-6.032, -2.552, 10.885], [-9.813, -2.562, 11.079], [-9.811, -7.614, 11.047], [-2.511, -2.536, 11.032], [-11.67, -3.832, 11.278], [-4.346, 1.289, 11.252], [-4.395, -3.837, 11.256], [-7.097, -9.463, 11.349], [-7.081, 0.727, 11.331], [-7.177, -4.346, 11.344], [-11.532, -1.31, 11.355], [-11.549, -6.347, 11.37], [-4.244, -1.275, 11.337], [-9.572, -3.832, 12.922], [-2.135, 1.298, 12.752], [-9.54, 1.233, 12.68], [-6.611, -6.904, 12.772], [-6.553, 3.354, 12.803], [-6.546, -1.883, 12.756], [-9.337, -1.301, 12.904], [-9.397, -6.345, 12.852], [-2.004, -1.268, 12.762], [-11.247, -5.128, 13.067], [-3.85, 0.001, 13.032], [-3.876, -5.134, 13.057], [-7.723, -5.095, 13.198], [-0.383, 0.028, 13.232], [-7.64, -0.081, 13.117], [-12.982, -4.352, 13.775], [-5.626, 0.697, 13.688], [-5.728, -4.488, 13.678], [-11.453, -1.873, 14.179], [-11.529, -6.904, 14.164], [-4.153, -1.83, 14.027], [-9.473, -2.516, 14.696], [-9.596, -7.654, 14.577], [-2.227, -2.591, 14.443], [-6.051, -7.587, 14.676], [-6.122, 2.47, 14.657], [-5.917, -2.647, 14.605], [-7.824, -3.839, 14.931], [-7.849, -8.856, 14.945], [-7.841, 1.326, 14.529], [-10.482, -4.365, 15.438], [-3.106, 0.578, 14.926], [-3.346, -4.329, 14.906], [-7.601, -1.343, 14.991], [-7.835, -6.366, 14.979], [-7.923, 3.832, 15.014], [-16.726, -12.569, 17.302], [-18.705, -13.904, 16.673], [-14.28, -9.392, 17.149], [-16.401, -10.439, 17.223], [-18.583, -11.634, 17.008], [-20.544, -12.699, 17.211], [-11.87, -6.423, 17.022], [-13.835, -7.231, 17.281], [-16.156, -8.21, 17.219], [-18.3, -9.3, 16.428], [-20.32, -10.341, 17.053], [-22.409, -11.477, 16.603], [-13.365, -4.9, 17.144], [-15.607, -6.125, 16.574], [-18.004, -7.068, 17.063], [-20.109, -7.974, 17.146], [-22.171, -8.972, 16.57], [-17.202, -15.412, 16.661], [-15.264, -3.658, 16.607], [-17.798, -4.712, 16.468], [-19.794, -5.726, 17.072], [-14.651, -11.643, 16.608], [-17.293, -2.371, 17.161], [-12.202, -8.566, 17.152], [-15.88, -11.748, 18.945], [-18.138, -12.925, 18.821], [-13.429, -8.481, 18.943], [-15.608, -9.461, 18.922], [-17.77, -10.654, 18.837], [-19.896, -11.591, 18.889], [-18.434, -15.262, 18.695], [-13.144, -6.122, 18.936], [-15.258, -7.204, 18.871], [-17.467, -8.283, 18.87], [-19.625, -9.294, 18.854], [-21.775, -10.357, 18.675], [-20.214, -13.946, 18.935], [-14.965, -4.888, 18.63], [-17.093, -6.005, 18.744], [-19.274, -6.983, 18.865], [-21.494, -8.02, 18.795], [-16.316, -14.177, 18.704], [-22.065, -12.693, 18.747], [-16.785, -3.648, 18.794], [-18.927, -4.705, 18.826], [-13.81, -10.802, 18.814], [-23.858, -11.404, 18.833], [-11.342, -7.474, 18.87], [-16.717, -12.924, 20.635], [-18.848, -13.983, 20.635], [-14.281, -9.534, 20.635], [-16.412, -10.593, 20.635], [-18.544, -11.653, 20.635], [-20.675, -12.712, 20.635], [-11.845, -6.145, 20.635], [-13.976, -7.204, 20.635], [-16.108, -8.263, 20.635], [-18.239, -9.322, 20.635], [-20.371, -10.382, 20.635], [-22.502, -11.441, 20.635], [-13.672, -4.874, 20.635], [-15.803, -5.933, 20.635], [-17.935, -6.992, 20.635], [-20.066, -8.051, 20.635], [-22.198, -9.11, 20.635], [-17.021, -15.254, 20.635], [-15.499, -3.602, 20.635], [-17.63, -4.662, 20.635], [-19.762, -5.721, 20.635], [-14.586, -11.864, 20.635], [-17.326, -2.331, 20.635], [-12.15, -8.475, 20.635], [-15.905, -11.794, 22.42], [-18.036, -12.853, 22.42], [-13.469, -8.404, 22.42], [-15.6, -9.464, 22.42], [-17.732, -10.523, 22.42], [-19.863, -11.582, 22.42], [-18.341, -15.183, 22.42], [-13.165, -6.074, 22.42], [-15.296, -7.133, 22.42], [-17.427, -8.192, 22.42], [-19.559, -9.252, 22.42], [-21.69, -10.311, 22.42], [-20.168, -13.912, 22.42], [-14.992, -4.803, 22.42], [-17.123, -5.862, 22.42], [-19.254, -6.921, 22.42], [-21.386, -7.981, 22.42], [-16.209, -14.124, 22.42], [-21.995, -12.641, 22.42], [-16.818, -3.532, 22.42], [-18.95, -4.591, 22.42], [-13.774, -10.735, 22.42], [-23.822, -11.37, 22.42], [-11.338, -7.345, 22.42]]}, "notes_on_the_results": {"warnings": ["The ceramic's top, from which the height is taken, is at its highest O, and 0.48 Å above the bare face's. Of the atoms in its outer 1 Å, 3 of 12 O have risen by 0.16 to 0.50 Å, 3 of 6 Zr have risen by 0.14 to 0.21 Å and 4 of 12 O have sunk by 0.24 to 0.40 Å. The rest have kept their heights within 0.1 Å.", "By PET-MAD's energies of known phases, these two would react, by 0.23 eV an atom. This is their contact before any new phase has grown."]}, "run_times": ["search of a film's placings with PET-MAD (204 atoms): 309 s on 16 vCPUs (AMD EPYC).", "r²SCAN+rVV10 relaxation of a slab, 5 runs (96 to 204 atoms): 79 to 741 s each on 16 vCPUs (AMD EPYC, Intel Xeon).", "r²SCAN+rVV10 levels of a slab (204 atoms): 85 s on 16 vCPUs (Intel Xeon)."]}